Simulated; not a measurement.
{"formula": "La2SnS5", "space_group": "Pbam", "property": "relaxed structure and formation energy", "method": {"name": "r²SCAN", "program": "dft", "known_error": "On compounds other than oxides and halides in our tests, it missed measured formation enthalpies by 0.06 eV per atom and volumes by 1.6% on average. Its competing phases and elements may have used any of our builds. Put on one zero, their energies agreed within 0.13 meV per atom in nine of ten, but about one magnetic run in fifty ended in another state."}, "notes": ["A learned potential took the relaxation's first steps, and DFT finished it. No distortion of lower symmetry was looked for, except any that an order of spins or orbitals brings, so the crystal may be unstable against one.", "The values with spin–orbit coupling rest on a further run, with no atom moved. All the others leave it out.", "The hull is built from a list of measured and predicted phases of these elements, in the same method. Most of those were relaxed by a learned potential and then loosely by DFT, which in a few left the potential's cell as it was.", "A label such as S1 counts that element's sites, in the structure's order.", "The formation energy is relative to double hcp La, grey Sn and orthorhombic S₈.", "Our list of phases has no other structure of this formula, so none was compared."], "caution": "Some of these results are doubtful; see the notes after them.", "values": {"formation_energy_eV_per_atom": -1.784, "energy_above_hull_meV_per_atom": 0, "cohesive_energy_eV_per_atom": 5.02, "band_gap_eV": 0.2, "gap_is_direct": false, "least_direct_gap_eV": 0.31, "density_g_per_cm3": 5.07, "volume_Å3_per_atom": 22.78, "magnetic_order": "none", "formation_energy_with_spin_orbit_eV_per_atom": -1.782, "band_gap_with_spin_orbit_eV": 0.21, "least_direct_gap_with_spin_orbit_eV": 0.31, "dimensions_of_bonding": 3, "is_polar": false, "nearest_neighbours_Å": {"Sn–S": 2.55, "La–S": 2.84}, "neighbours": {"La": "9 S at 2.84 to 3.31 Å", "Sn": "6 S (2 at 2.55 and 4 at 2.63 Å) [SnS₆ octahedron, angles 80 to 100°]", "S1": "4 La at 2.84 Å", "S2": "2 Sn at 2.63 Å (100° apart) and 3 La (1 at 3.10, 1 at 3.29 and 1 at 3.31 Å)", "S3": "1 Sn at 2.55 Å and 4 La (2 at 3.04 and 2 at 3.05 Å)"}, "lowest_mixture_of_other_formulas": [{"formula": "La12Sn5S28", "space_group": "P1", "share_of_atoms": 0.938, "formation_energy_eV_per_atom": -1.857, "structure_is_from": "the Materials Project"}, {"formula": "SnS2", "space_group": "P-3m1", "share_of_atoms": 0.062, "formation_energy_eV_per_atom": -0.492, "structure_is_from": "the Materials Project"}], "energy_above_that_mixture_meV_per_atom": -12}, "structure": {"cell": {"a": 7.978, "b": 11.352, "c": 4.024}, "sites": [["La", "4g", 0.0742, 0.3312, 0], ["Sn", "2b", 0, 0, 0.5], ["S", "2d", 0, 0.5, 0.5], ["S", "4g", 0.1867, 0.0697, 0], ["S", "4h", 0.1431, 0.7987, 0.5]], "relaxed_in": "r²SCAN", "before_relaxation": {"source": "a calculated one from the Materials Project", "space_group": "Pbam", "cell": {"a": 7.984, "b": 11.334, "c": 4.019}, "sites": [["La", "4g", 0.0751, 0.3311, 0], ["Sn", "2b", 0, 0, 0.5], ["S", "2d", 0, 0.5, 0.5], ["S", "4g", 0.1872, 0.0693, 0], ["S", "4h", 0.1423, 0.7984, 0.5]]}}, "notes_on_the_results": {"notes": ["With a gap as narrow as this crystal's, r²SCAN can put the wrong valley lowest, as it does in Ge.", "Through its 9 S, La shares faces with 5 La, edges with 4 Sn, and corners with 8 La and 2 Sn. Through its 6 S, Sn shares edges with 8 La and 2 Sn, and corners with 4 La.", "The relaxed crystal is itself among the listed phases, one from the Materials Project, and the Materials Project or the COD lists a sample in its space group.", "No moments survive from a start with parallel spins.", "The band gap is indirect, from a point near k = (0, 0, 0.13) to Γ. At their nearest, the two edges' k-points lie 0.21 Å⁻¹ apart. The least direct gap lies at Γ. Here k is in the reciprocal axes of the conventional cell.", "Spin–orbit coupling changes the gap by at most a third, and on average narrows the direct gaps by under a third of the least one, so the bands are taken not to be inverted by it.", "In r²SCAN, a gap as narrow as this crystal's is often half the real one, or less."]}, "run_times": {"relaxation_and_ground_state": ["r²SCAN single point, 6 runs (16 atoms): from 11 s (36 k-points, light settings) to 28 s (128 k-points) on 4 vCPUs (AMD EPYC), summing to 1.9 min.", "r²SCAN relaxation (16 atoms, 60 k-points, 6 steps): 13 s on 16 vCPUs (AMD EPYC).", "r²SCAN single point with band energies (16 atoms, 60 k-points, bands at 96 k-points): 20 s on 16 vCPUs (AMD EPYC).", "r²SCAN single point with band energies, 2 runs (16 atoms, 60 k-points): 13 s (bands at 11 k-points) and 14 s (bands at 7 k-points) on 4 vCPUs (AMD EPYC).", "r²SCAN+SOC single point with band energies, 2 runs (16 atoms, 36 k-points): 19 s (bands at 12 k-points) and 20 s (with a search for the band edges over many further k-points) on 16 vCPUs (AMD EPYC).", "Together these used 28 vCPU-minutes."]}}